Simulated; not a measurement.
{"formula": "NiSb2O6", "space_group": "P4_2/mnm", "property": "quasiparticle band gap", "method": {"name": "G₀W₀ from r²SCAN, without phonons or spin–orbit coupling, but for the values that name the coupling", "program": "VASP 6.6.1", "known_error": "In our tests on 16 magnetic insulators of 3d metals, G₀W₀ from r²SCAN missed the measured gap, mostly an optical one, by 0.35 eV on average and by 1.1 at worst, and was usually too narrow."}, "notes": ["The d orbitals of Ni are filled as in the ground state, but neither r²SCAN nor G₀W₀ has a U.", "Whether the gap is direct is judged in the zone of the magnetic cell, which is twice as large as the crystal's primitive cell and folds its bands.", "In our tests from r²SCAN on three crystals with straight Ni–O–Ni or Ni–F–Ni links, finding the basis's effect with parallel spins left the gap 0.2 to 0.35 eV too narrow.", "VASP gives the quasiparticle levels, in the ground state's magnetic order, and our own scripts extrapolate them in k-points and basis and interpolate them between k-points.", "The remaining notes are on the crystal's structure and ground state.", "r²SCAN+U can choose the wrong magnetic order, or give one to a crystal that really has none."], "caution": "Some of these results are doubtful; see the notes after them.", "structure": {"cell": {"a": 4.661, "c": 9.256}, "sites": [["Ni", "2a", 0, 0, 0], ["Sb", "4e", 0, 0, 0.3323], ["O", "4f", 0.3097, 0.3097, 0], ["O", "8j", 0.302, 0.302, 0.3284]], "relaxed_in": "r²SCAN+U (U = 2.4 eV on Ni)", "starting_structure": "a calculated one from the Materials Project"}, "values": {"band_gap_eV": 2.23, "gap_type": "direct, or nearly so", "least_direct_gap_eV": 2.23, "numerical_error_eV": 0.26, "band_gap_with_spin_orbit_eV": 2.21, "band_gap_in_r²SCAN_eV": 1.14, "quasiparticle_weight_at_valence_top": 0.7, "quasiparticle_weight_at_conduction_bottom": 0.82}, "measured": ["Measured on NiSb2O6 (tetragonal trirutile, P42/mnm): band gap 3.2 eV (powder, nanostructure, UV-vis absorption)."], "ground_state": {"method": "r²SCAN+U", "program": "our DFT code", "energy_above_hull_meV_per_atom": 0, "band_gap_eV": 1.94, "band_gap_with_spin_orbit_eV": 1.94, "magnetic_order": "antiferromagnetic"}, "notes_on_the_results": {"notes": ["Other k-points, in another valley or along a flat band, lie so near an edge in energy that whether the gap is direct is too close to tell.", "In r²SCAN+U the valence-band top lies elsewhere.", "By their charge within the atoms' spheres, the states at the top are 69% Ni d and 23% O p, and those at the bottom 33% Sb s, 22% O s and 16% O p. At the k-points that were calculated, the lowest empty level with 35% or more of its charge in d orbitals lies 2.30 eV above the bottom. It has 37% in them, with most on Ni. In r²SCAN that margin is 1.81 eV. In these runs r²SCAN's own gap is 1.14 eV, and these two states lie 1.25 eV apart in it. The electrons' permittivity ε∞, in the RPA on r²SCAN's orbitals, is 4.3 on the finest mesh. The quasiparticles' weights Z are 0.70 at the top and 0.82 at the bottom.", "Convergence: meshes of 8 and 12 k-points, with the screening and the empty bands cut off at 100 eV, put the two edge states 2.38 eV apart. Extrapolating the mesh changes that by +0.01 eV, and extrapolating the basis by −0.16 eV. These steps are numerical, and only their sum is G₀W₀'s gap. The basis's effect was found on a coarse mesh, in the chemical cell with parallel spins, with cutoffs of up to 390 eV, and carried to these states by a fit on their orbitals. The gap's numerical error is about ±0.26 eV, mostly from the basis.", "With spin–orbit coupling and the spins along c, the gap is 2.21 eV and the lowest empty d level lies 2.30 eV above the bottom. The shifts are those of like states in self-consistent r²SCAN+U, at the edges' k-points and others near them in energy. That run has a U of 4 eV, starts from the collinear filling of the d orbitals, and tries no other."]}, "run_times": {"this_property": ["Our DFT code, r²SCAN+U single point with band energies (36 atoms, 96 k-points, bands at 3 k-points, spin-polarised): 29 s on 16 vCPUs (AMD EPYC)."]}}